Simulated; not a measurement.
{"formula": "GaTaOBr4", "space_group": "C2", "property": "Bader charges", "method": {"name": "r²SCAN+rVV10, with Bader's analysis of the density", "program": "our DFT code", "known_error": "In our tests on over 100 crystals, our DFT code's and VASP's mean charges of an element differed by 0.01 e in the median, and by about 0.3 e at most, in perchlorates, where our DFT code's match a calculation with all the electrons."}, "notes": ["A Bader charge is not an oxidation state: in a salt it's usually smaller, and in an alloy it also counts how the atoms share the space.", "Our own script averages the atoms' charges, and gives any maximum of the density on a bond between two like atoms of a non-metal or metalloid to those atoms.", "The values leave out spin–orbit coupling.", "The remaining notes are on the crystal's structure and ground state.", "The gap of a halide in r²SCAN+rVV10 is typically 25 to 35% too narrow, by our tests."], "values": {"mean_charges_e": {"Ga": 0.71, "Ta": 2.59, "O": -1.18, "Br": -0.53}, "mean_basin_volumes_Å3": {"Ga": 22.6, "Ta": 11.1, "O": 14.3, "Br": 33.2}}, "structure": {"cell": {"a": 13.193, "b": 3.861, "c": 7.404, "beta": 106.71}, "sites": [["Ga", "2a", 0, 0, 0], ["Ta", "2b", 0, 0.5488, 0.5], ["O", "2b", 0, 0.0696, 0.5], ["Br", "4c", 0.1399, 0.577, 0.3251], ["Br", "4c", 0.1428, 0.5784, 0.8157]], "relaxed_in": "r²SCAN+rVV10", "starting_structure": "a calculated one from the Alexandria database"}, "ground_state": {"method": "r²SCAN+rVV10", "program": "our DFT code", "energy_above_hull_meV_per_atom": 58, "magnetic_order": "none"}, "run_times": {"this_property": ["Our DFT code, r²SCAN+rVV10 single point with Bader charges (7 atoms, 225 k-points): 49 s on 4 vCPUs (Intel Xeon)."]}}